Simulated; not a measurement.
{"material": "amorphous Pr₀.₈Zr₀.₂O₁.₆ on 4H-SiC", "family": "amorphous insulators on GaN and silicon carbide", "design": {"channel": "4H-SiC", "host": "Pr", "guest": "Zr", "share": 0.2, "nitrogen": 0}, "what": "one cell of amorphous Pr₀.₈Zr₀.₂O₁.₆", "formula": "Pr28Zr7O56", "method": "Quenched from the melt with the learned potential PET-MAD, which also gave the vibrations, and relaxed with its cell in r²SCAN (our DFT code). The gap with vibrations is from one snapshot, so its difference from the gap at rest is noisy. A gap is at Γ. It passes over one filled level for every 20 anions, and up to as many empty ones that are spread over fewer than ten atoms. The optical permittivity is from r²SCAN in VASP.", "check_against_measurements": {"summary": "Barriers for holes were compared with 18 photoemission values from three groups, mostly of simple oxides on GaN. A change of insulator within one group's values was 0.63 eV off, against 1.03 eV for predicting no change, but among the metal oxides alone it was hardly better than predicting no change. Barriers for electrons failed the same check (1.6 eV off, no better than no change), and oxynitrides, the interface's own dipole and the other properties are unchecked.", "properties": {"barrier for holes": {"bar": "missed, with an error in a change of 0.63 eV, where 0.5 was allowed and predicting no change gives 1.03", "least_change_taken_as_resolved": "0.65 eV"}}, "failed": {"barrier for electrons": "an error in a change of 1.63 eV, against a bar of 0.50 and 1.60 for predicting no change"}}, "known_limit": "Against 12 measured cases on GaN and SiC, ten of this method's conduction edges were within about 0.8 eV, as often high as low. MgO's was about 3 eV too low, and that of an oxide of Al and Ti 1.5 eV too high. So a change in the barrier for electrons between insulators was no better than predicting none. Where our DFT code holds a lanthanide's 4f shell in the core, it uses pslibrary's PAW files with an added f projector. That projector was set by agreement with VASP, so a repeat in VASP isn't wholly independent.", "caveats": ["The learned potential treated Pr as La. DFT has Pr with its 4f shell in the core, so the edges leave out any 4f levels.", "By our own rule, a cell is partly crystallised if its cations' strongest Bragg peak is over half a perfect crystal's. Glassy ones have 0.15 to 0.4 of it, and some lie between.", "The hybrid's gaps of these glasses can miss those of real films by about 2 eV either way. Silica's is 9.9 eV against a measured 8.9 (Afanas'ev and Stesmans, 2000), and MgO's barriers on GaN are 2.3 eV for holes and 0.1 for electrons, against a measured 1.2 and 2.8 (Supardan and colleagues, 2019)."], "quench_ps": 14.1, "partly_crystallised": false, "density_g_cm3": 6.238, "optical_permittivity_zz": 4.215, "gap_ev": {"r2scan": 4.095, "hse06": 5.024, "dielectric_dependent_pbe0": 5.649, "dielectric_dependent_pbe0_with_vibrations": 5.643}, "cations": {"Pr": {"anions_around": 6.607, "median_bond_angstrom": 2.442}, "Zr": {"anions_around": 5.714, "median_bond_angstrom": 2.085}}, "largest_force_left_ev_angstrom": 0.026, "structure_from_learned_potential": {"lattice_angstrom": [[11.408, 0.0, 0.0], [0.0, 11.408, 0.0], [0.0, 0.0, 11.408]], "sites_fractional": [["Pr", 0.8834, 0.7739, 0.3717], ["Pr", 0.0008, 0.0816, 0.4036], ["O", 0.8233, 0.6388, 0.7794], ["O", 0.4122, 0.2477, 0.2306], ["Pr", 0.3556, 0.0689, 0.1005], ["O", 0.7109, 0.216, 0.0555], ["Zr", 0.7412, 0.6786, 0.6202], ["O", 0.0352, 0.0889, 0.6144], ["Pr", 0.177, 0.6577, 0.5139], ["Zr", 0.0352, 0.9057, 0.6672], ["O", 0.4102, 0.7722, 0.1628], ["O", 0.3901, 0.6917, 0.889], ["Pr", 0.0034, 0.5997, 0.1119], ["Zr", 0.3705, 0.0631, 0.7417], ["O", 0.1943, 0.6697, 0.1036], ["O", 0.3012, 0.2145, 0.8049], ["O", 0.8645, 0.595, 0.2761], ["Pr", 0.4088, 0.3708, 0.8912], ["O", 0.7839, 0.0656, 0.4324], ["O", 0.0952, 0.7392, 0.712], ["Zr", 0.5678, 0.2887, 0.1454], ["O", 0.6937, 0.7846, 0.4841], ["O", 0.3289, 0.7729, 0.4236], ["O", 0.0805, 0.5459, 0.9185], ["O", 0.0951, 0.4736, 0.553], ["O", 0.0097, 0.9715, 0.835], ["O", 0.6167, 0.1555, 0.2724], ["O", 0.3166, 0.893, 0.6816], ["O", 0.8713, 0.8639, 0.6403], ["O", 0.1756, 0.1689, 0.1005], ["Pr", 0.8302, 0.8171, 0.8813], ["Pr", 0.624, 0.1246, 0.8854], ["Zr", 0.8632, 0.3069, 0.1152], ["Pr", 0.0373, 0.0162, 0.0545], ["O", 0.7153, 0.9585, 0.9739], ["Pr", 0.528, 0.8146, 0.3291], ["O", 0.7533, 0.1338, 0.7183], ["O", 0.5335, 0.6015, 0.3065], ["O", 0.2109, 0.9211, 0.0495], ["Zr", 0.2991, 0.9352, 0.4962], ["O", 0.0885, 0.2621, 0.4075], ["Pr", 0.2222, 0.3245, 0.2639], ["Pr", 0.1806, 0.7489, 0.9152], ["O", 0.9827, 0.7853, 0.0099], ["O", 0.2921, 0.5102, 0.3212], ["O", 0.0006, 0.9377, 0.2499], ["O", 0.0796, 0.3296, 0.7676], ["O", 0.0239, 0.3902, 0.1682], ["Pr", 0.452, 0.1585, 0.419], ["Pr", 0.1846, 0.2783, 0.594], ["O", 0.3478, 0.579, 0.6064], ["O", 0.5887, 0.3427, 0.8224], ["O", 0.3366, 0.3178, 0.4628], ["O", 0.2902, 0.4075, 0.0517], ["O", 0.6403, 0.8053, 0.7271], ["O", 0.5235, 0.1119, 0.6852], ["O", 0.5376, 0.9659, 0.1548], ["Pr", 0.7304, 0.0065, 0.1763], ["O", 0.6828, 0.6885, 0.991], ["O", 0.8312, 0.4703, 0.0444], ["Pr", 0.6871, 0.3303, 0.6442], ["Pr", 0.9384, 0.1799, 0.7739], ["Zr", 0.7437, 0.2355, 0.3702], ["Pr", 0.9932, 0.5222, 0.7333], ["O", 0.4439, 0.9968, 0.8952], ["O", 0.7236, 0.807, 0.2389], ["O", 0.6174, 0.5541, 0.6323], ["O", 0.4785, 0.2166, 0.0064], ["O", 0.2933, 0.0096, 0.3297], ["Pr", 0.3738, 0.5738, 0.1491], ["O", 0.9494, 0.2107, 0.9878], ["Pr", 0.1988, 0.8206, 0.2429], ["O", 0.1184, 0.8885, 0.5007], ["Pr", 0.1221, 0.3368, 0.9695], ["O", 0.5961, 0.3031, 0.4617], ["O", 0.2997, 0.101, 0.5725], ["O", 0.878, 0.1853, 0.2494], ["O", 0.8373, 0.3864, 0.769], ["Pr", 0.4469, 0.7242, 0.7014], ["Pr", 0.5268, 0.826, 0.9978], ["Pr", 0.9594, 0.4553, 0.4038], ["Pr", 0.6929, 0.5868, 0.181], ["O", 0.5491, 0.4511, 0.0659], ["Pr", 0.4519, 0.4867, 0.4578], ["O", 0.8412, 0.3186, 0.4944], ["O", 0.073, 0.6818, 0.3352], ["O", 0.7236, 0.367, 0.2388], ["O", 0.4883, 0.9536, 0.4856], ["Pr", 0.7081, 0.5037, 0.8904], ["O", 0.8835, 0.6144, 0.5321], ["Pr", 0.6785, 0.9729, 0.5925]]}, "structure_after_r2scan": {"lattice_angstrom": [[11.661, 0.071, 0.098], [0.071, 11.082, 0.093], [0.098, 0.093, 11.29]], "sites_fractional": [["Pr", 0.881, 0.7737, 0.3709], ["Pr", 0.9905, 0.0872, 0.4038], ["O", 0.8248, 0.6406, 0.7842], ["O", 0.4136, 0.2461, 0.2287], ["Pr", 0.355, 0.0616, 0.104], ["O", 0.7115, 0.2178, 0.0472], ["Zr", 0.744, 0.6838, 0.6254], ["O", 0.0314, 0.0951, 0.6142], ["Pr", 0.1786, 0.6613, 0.527], ["Zr", 0.0294, 0.9089, 0.6685], ["O", 0.4033, 0.7828, 0.1588], ["O", 0.3953, 0.6748, 0.8977], ["Pr", 0.0066, 0.5984, 0.1117], ["Zr", 0.3712, 0.0624, 0.7423], ["O", 0.1946, 0.6637, 0.1066], ["O", 0.3021, 0.2213, 0.8034], ["O", 0.8695, 0.5945, 0.274], ["Pr", 0.4077, 0.377, 0.8877], ["O", 0.7845, 0.0649, 0.4315], ["O", 0.0933, 0.7387, 0.7155], ["Zr", 0.5675, 0.2869, 0.14], ["O", 0.6955, 0.7866, 0.4845], ["O", 0.3306, 0.7663, 0.4235], ["O", 0.0863, 0.5444, 0.9181], ["O", 0.0962, 0.4751, 0.5614], ["O", 0.0001, 0.9729, 0.8362], ["O", 0.6167, 0.1559, 0.2742], ["O", 0.3264, 0.8843, 0.6846], ["O", 0.8695, 0.8656, 0.6417], ["O", 0.1775, 0.166, 0.106], ["Pr", 0.8324, 0.8197, 0.8841], ["Pr", 0.6173, 0.1264, 0.8798], ["Zr", 0.8647, 0.3079, 0.1099], ["Pr", 0.0401, 0.0099, 0.058], ["O", 0.7126, 0.9607, 0.9711], ["Pr", 0.5265, 0.8174, 0.3237], ["O", 0.7464, 0.1385, 0.7132], ["O", 0.533, 0.6022, 0.2981], ["O", 0.2111, 0.916, 0.0442], ["Zr", 0.3029, 0.9331, 0.4955], ["O", 0.0856, 0.2662, 0.4044], ["Pr", 0.2254, 0.3229, 0.2597], ["Pr", 0.1873, 0.7419, 0.9163], ["O", 0.9814, 0.7896, 0.0144], ["O", 0.2947, 0.5123, 0.3122], ["O", 0.0041, 0.9331, 0.2565], ["O", 0.0736, 0.3228, 0.7697], ["O", 0.0239, 0.3857, 0.1625], ["Pr", 0.4526, 0.1606, 0.4176], ["Pr", 0.1768, 0.2731, 0.5937], ["O", 0.3513, 0.5749, 0.6117], ["O", 0.5884, 0.3443, 0.8201], ["O", 0.329, 0.3172, 0.4595], ["O", 0.2903, 0.4075, 0.0511], ["O", 0.6395, 0.811, 0.731], ["O", 0.5203, 0.1098, 0.6822], ["O", 0.5403, 0.967, 0.1575], ["Pr", 0.7295, 0.009, 0.1725], ["O", 0.6823, 0.6898, 0.9929], ["O", 0.8357, 0.4766, 0.0396], ["Pr", 0.6874, 0.338, 0.6411], ["Pr", 0.9274, 0.1825, 0.7777], ["Zr", 0.7399, 0.2413, 0.3675], ["Pr", 0.9904, 0.5208, 0.7386], ["O", 0.4433, 0.9957, 0.8976], ["O", 0.7236, 0.8065, 0.2384], ["O", 0.6215, 0.5583, 0.6494], ["O", 0.4764, 0.2164, 0.0053], ["O", 0.3024, 0.0068, 0.3256], ["Pr", 0.3804, 0.5757, 0.1404], ["O", 0.9533, 0.206, 0.9872], ["Pr", 0.2008, 0.8126, 0.2481], ["O", 0.1255, 0.8903, 0.5056], ["Pr", 0.1266, 0.3302, 0.9682], ["O", 0.5921, 0.3091, 0.4611], ["O", 0.2997, 0.0986, 0.5747], ["O", 0.873, 0.1817, 0.2452], ["O", 0.8355, 0.3854, 0.7685], ["Pr", 0.4551, 0.7155, 0.7076], ["Pr", 0.5311, 0.8282, 0.9967], ["Pr", 0.9679, 0.4605, 0.4069], ["Pr", 0.6987, 0.5889, 0.1814], ["O", 0.5514, 0.4559, 0.0629], ["Pr", 0.4405, 0.4877, 0.45], ["O", 0.8379, 0.323, 0.4874], ["O", 0.0733, 0.6727, 0.3476], ["O", 0.7227, 0.3691, 0.2312], ["O", 0.4888, 0.9523, 0.4835], ["Pr", 0.705, 0.5028, 0.8905], ["O", 0.8816, 0.614, 0.5358], ["Pr", 0.6735, 0.9763, 0.5907]]}, "run_times": ["r²SCAN and HSE06 on the channel's crystal in our DFT code (8 atoms): 8 s on 16 vCPUs (Intel Xeon).", "melt, quench and vibrations of the glass with PET-MAD, 6 runs (91 atoms): 1,418 to 2,698 s each on 4 vCPUs (AMD EPYC).", "r²SCAN relaxation of the glass in our DFT code, 6 runs (91 atoms): 192 to 502 s each on 16 vCPUs (AMD EPYC, Intel Xeon).", "levels of the glass in our DFT code, once with HSE06 and twice with dielectric-dependent PBE0, 6 runs (91 atoms): 203 to 387 s each on 16 vCPUs (AMD EPYC, Intel Xeon).", "melt and quench of the insulator on the channel with PET-MAD, 10 runs (271 atoms): 1,052 to 3,157 s each on 16 vCPUs (AMD EPYC).", "r²SCAN relaxation of the stack in our DFT code, 10 runs (367 atoms): 281 to 550 s each on 16 vCPUs (AMD EPYC, Intel Xeon)."]}